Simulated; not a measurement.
{"formula": "Ca3Au3Al", "space_group": "C2/m", "property": "relaxed structure and formation energy", "method": {"name": "r²SCAN", "program": "our DFT code", "known_error": "On alloys and other crystals with few anions or none in our tests, it missed measured formation enthalpies by 0.05 eV per atom and volumes by 1.5% on average. Its competing phases and elements may have used any of our builds. Put on one zero, their energies agreed within 0.13 meV per atom in nine of ten, but about one magnetic run in fifty ended in another state."}, "notes": ["A learned potential took the relaxation's first steps, and DFT finished it. No distortion of lower symmetry was looked for, except any that an order of spins or orbitals brings, so the crystal may be unstable against one.", "The values with spin–orbit coupling rest on a further run, with no atom moved. All the others leave it out. In our tests on six compounds, our DFT code and VASP differed by 0.01 eV per atom on average in the coupling's effect on the formation energy.", "The hull is built from a list of measured and predicted phases of these elements, in the same method. Most of those were relaxed by a learned potential and then loosely by DFT, which in a few left the potential's cell as it was.", "In our tests the cohesive energies of 22 transition metals missed by 0.4 eV per atom on average, and a compound carries its elements' errors in proportion.", "The states at the Fermi level are averaged over about 0.1 eV.", "A label such as Ca1 counts that element's sites, in the structure's order.", "The formation energy is relative to fcc Ca, fcc Au and fcc Al."], "values": {"formation_energy_eV_per_atom": -0.772, "energy_above_hull_meV_per_atom": 37, "cohesive_energy_eV_per_atom": 3.65, "band_gap_eV": 0.0, "states_at_fermi_level_per_eV_per_atom": 0.54, "unenhanced_sommerfeld_coefficient_mJ_per_K2_per_mol_of_atoms": 1.28, "density_g_per_cm3": 7.28, "volume_Å3_per_atom": 24.05, "magnetic_order": "none", "formation_energy_with_spin_orbit_eV_per_atom": -0.79, "band_gap_with_spin_orbit_eV": 0.0, "states_at_fermi_level_with_spin_orbit_per_eV_per_atom": 0.55, "dimensions_of_bonding": 3, "is_polar": false, "nearest_neighbours_Å": {"Au–Al": 2.53, "Au–Au": 2.82, "Ca–Au": 3.06}, "neighbours": {"Ca1": "6 Au (2 at 3.06 and 4 at 3.18 Å), 4 Al (2 at 3.18, 1 at 3.32 and 1 at 3.35 Å) and 3 Ca (1 at 3.67 and 2 at 3.79 Å) [1 more Au at 3.64 Å]", "Ca2": "7 Au at 3.12 to 3.30 Å and 6 Ca (1 at 3.77, 1 at 3.87 and 4 at 3.92 Å)", "Ca3": "6 Au at 3.08 to 3.26 Å, 2 Al at 3.43 Å and 6 Ca at 3.77 to 3.95 Å", "Au1": "3 Al (2 at 2.53 and 1 at 2.67 Å), 1 Au at 2.90 Å and 5 Ca (1 at 3.11 and 4 at 3.18 Å)", "Au2": "2 Au at 2.82 and 2.88 Å and 7 Ca at 3.08 to 3.30 Å", "Au3": "1 Al at 2.67 Å, 1 Au at 2.88 Å and 7 Ca at 3.06 to 3.26 Å", "Al": "4 Au (2 at 2.53 and 2 at 2.67 Å), 6 Ca at 3.18 to 3.43 Å and 2 Al at 3.40 Å"}, "lowest_mixture_of_other_formulas": [{"formula": "CaAu", "space_group": "P2_1/m", "share_of_atoms": 0.571, "formation_energy_eV_per_atom": -0.853, "structure_is_by_analogy": true}, {"formula": "CaAuAl", "space_group": "Pnma", "share_of_atoms": 0.429, "formation_energy_eV_per_atom": -0.752, "structure_is_from": "the Materials Project"}], "energy_above_that_mixture_meV_per_atom": 37}, "structure": {"cell": {"a": 11.24, "b": 4.305, "c": 14.884, "beta": 110.74}, "sites": [["Ca", "4i", 0.0182, 0, 0.3823], ["Ca", "4i", 0.1049, 0, 0.9213], ["Ca", "4i", 0.2435, 0, 0.2304], ["Au", "4i", 0.3628, 0, 0.4534], ["Au", "4i", 0.3831, 0, 0.9219], ["Au", "4i", 0.4609, 0, 0.7575], ["Al", "4i", 0.2633, 0, 0.5917]], "relaxed_in": "r²SCAN", "before_relaxation": {"source": "a calculated one from the Alexandria database", "space_group": "C2/m", "cell": {"a": 11.327, "b": 4.322, "c": 14.992, "beta": 110.55}, "sites": [["Ca", "4i", 0.0177, 0, 0.3824], ["Ca", "4i", 0.1045, 0, 0.9215], ["Ca", "4i", 0.2432, 0, 0.2295], ["Au", "4i", 0.362, 0, 0.453], ["Au", "4i", 0.3813, 0, 0.9222], ["Au", "4i", 0.4632, 0, 0.7578], ["Al", "4i", 0.265, 0, 0.5937]]}}, "notes_on_the_results": {"notes": ["Another structure of this formula, one built by analogy with a form of Ca₃Au₃In, in space group Pnma, lies 7 meV per atom below the crystal. That structure has a formation energy of −0.779 eV per atom and 23.3 Å³ per atom, and is listed with 28 atoms in its primitive cell. On its own mesh of k-points, that structure's gap is zero in r²SCAN.", "No lower state came from starting with parallel or opposed spins."]}, "run_times": {"relaxation_and_ground_state": ["The learned potential PET-MAD, first guess at the structure, which DFT may not use (14 atoms): 15 s on 4 vCPUs (AMD EPYC).", "Our DFT code, r²SCAN single point, 2 runs (14 atoms): 14 s (120 k-points, light settings) and 16 s (36 k-points, spin-polarised) on 4 vCPUs (AMD EPYC).", "Our DFT code, r²SCAN single point, 11 runs (14 atoms): from 9 s to 26 s (both of those: 120 k-points, spin-polarised, light settings) on 16 vCPUs, summing to 2.6 min.", "Our DFT code, r²SCAN relaxation, 2 runs (14 atoms): 14 s (120 k-points, 5 steps) and 32 s (288 k-points, 4 steps) on 16 vCPUs.", "Our DFT code, r²SCAN single point with band energies (14 atoms, 144 k-points, bands at 232 k-points): 36 s on 16 vCPUs (Intel Xeon).", "Our DFT code, r²SCAN single point with density of states (14 atoms, 100 k-points, 800-point k-mesh for the density of states): 13 s on 16 vCPUs (AMD EPYC).", "Our DFT code, r²SCAN+SOC single point with density of states (14 atoms, 100 k-points, 800-point k-mesh for the density of states): 2.0 min on 16 vCPUs (Intel Xeon).", "Together these used 1.7 vCPU-hours."]}}